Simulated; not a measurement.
{"formula": "TlSnIF2", "space_group": "P2_1/m", "property": "band gap", "method": {"name": "HSE06, without phonons or spin–orbit coupling, but for the values that name the coupling", "program": "dft", "known_error": "In our tests on ten halides of Tl or Pb, HSE06 without spin–orbit coupling missed the measured gap by 0.3 eV on average, either way."}, "notes": ["HSE06's band edges were sought on its k-mesh, at points where the ground state's bands lie at or near their edges, and where its own levels pointed to a narrower gap. So a place that symmetry doesn't fix is usually taken from those bands, and is only rough.", "The change that spin–orbit coupling makes to the gap is from HSE06 made self-consistent with it.", "In our tests on five halides of Tl or Pb, HSE06's gap with the coupling was 0.4 to 1.0 eV narrower than the measured one.", "Coordinates of k are in the reciprocal axes of the conventional cell."], "caution": "The crystal's structure or ground state is in some doubt; see the notes after the results.", "structure": {"cell": {"a": 6.642, "b": 4.383, "c": 9.256, "beta": 101.99}, "sites": [["Tl", "2e", 0.1656, 0.25, 0.4202], ["Sn", "2e", 0.1916, 0.25, 0.9281], ["I", "2e", 0.5924, 0.25, 0.2989], ["F", "2e", 0.9415, 0.25, 0.0551], ["F", "2e", 0.9555, 0.25, 0.7485]], "relaxed_in": "r²SCAN+rVV10", "starting_structure": "a calculated one from the Alexandria database"}, "values": {"band_gap_eV": 3.06, "gap_type": "indirect", "valence_top_at": "zone-boundary point k = (0.5, 0, −0.5)", "conduction_bottom_at": "near k = (0.5, 0.45, 0)", "least_direct_gap_eV": 3.22, "least_direct_gap_at": "near k = (0.49, 0.42, 0.01)", "band_gap_with_spin_orbit_eV": 2.79, "least_direct_gap_with_spin_orbit_eV": 2.99}, "ground_state": {"method": "r²SCAN+rVV10", "program": "dft", "energy_above_hull_meV_per_atom": 38, "band_gap_eV": 2.6, "band_gap_with_spin_orbit_eV": 2.34, "magnetic_order": "none"}, "notes_on_the_results": {"notes": ["The remaining notes are on the crystal's structure and ground state.", "The crystal's relaxation moved far from the starting structure."]}, "run_times": {"this_property": ["HSE06 single point with band energies, 2 runs (10 atoms): 15 s (36 k-points, bands at 7 k-points) and 19 s (18 k-points, bands at 3 k-points) on 16 vCPUs (Intel Xeon).", "HSE06+SOC single point with band energies (10 atoms, 18 k-points, bands at 3 k-points): 2.0 min on 16 vCPUs (Intel Xeon).", "Together these used 41 vCPU-minutes."]}}